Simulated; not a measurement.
{"formula": "LaV2Al20", "space_group": "Fd-3m", "property": "shifts of the vibrations at Γ with pressure", "method": {"name": "harmonic modes at Γ, from force constants by perturbation theory in r²SCAN, in cells with 2% less and more volume, with the shape and atoms relaxed", "program": "The DFT code, with our own scripts for the modes and their slopes", "known_error": "In our only test on a metal, Sb, the slope was nearly twice the measured one, while in 14 insulators without moments, half of 62 measured slopes, all under 10 cm⁻¹ per GPa, were met within 0.4."}, "notes": ["A Grüneisen parameter is −d ln ν/d ln V, and a slope is that times the frequency over the bulk modulus, both at zero pressure and 0 K.", "In our tests, two codes' Grüneisen parameters differed by up to 0.15 for lines above 170 cm⁻¹, and mostly by up to 0.4 for those from 90 to 150, and none under 90 was compared. For a line near 90 cm⁻¹ that pressure softens fast, they were −5.9 and −4.4.", "In our tests on 20 non-magnetic metals in r²SCAN, 1.5 times the k-points along each axis changed the highest line's Grüneisen parameter by 3% or less in 18, and by 10 and 14% in the other two.", "The k-points can move a metal's low modes far: in our tests a denser mesh raised one by half in one metal, and made a large imaginary one real in another."], "caution": "Some of these results are doubtful; see the notes after them.", "structure": {"origin_choice": 2, "cell": {"a": 14.488}, "sites": [["La", "8a", 0.125, 0.125, 0.125], ["V", "16d", 0.5, 0.5, 0.5], ["Al", "16c", 0, 0, 0], ["Al", "48f", 0.4874, 0.125, 0.125], ["Al", "96g", 0.0584, 0.0584, 0.3268]], "relaxed_in": "r²SCAN", "starting_structure": "a measured one from the Crystallography Open Database"}, "values": {"highest_mode_slope_cm-1_per_GPa": 6.8, "highest_mode_gruneisen_parameter": 1.55, "least_gruneisen_parameter_of_modes_from_50_cm-1": 0.3, "modes": [{"frequency_cm-1": 93, "symmetry": "T2u", "allowed_in": "neither Raman nor infrared", "gruneisen_parameter": 4.0, "slope_cm-1_per_GPa": 3.8, "kinetic_energy_and_motion": "Al 99%"}, {"frequency_cm-1": 95, "symmetry": "Eu", "allowed_in": "neither Raman nor infrared", "gruneisen_parameter": 5.5, "slope_cm-1_per_GPa": 5.3, "kinetic_energy_and_motion": "Al 100%"}, {"frequency_cm-1": 95, "symmetry": "A2g", "allowed_in": "neither Raman nor infrared", "gruneisen_parameter": 0.3, "slope_cm-1_per_GPa": 0.3, "kinetic_energy_and_motion": "Al 100%"}, {"frequency_cm-1": 105, "symmetry": "T1u", "allowed_in": "infrared", "gruneisen_parameter": 4.4, "slope_cm-1_per_GPa": 4.7, "kinetic_energy_and_motion": "Al 82%, La 17%"}, {"frequency_cm-1": 109, "symmetry": "T2u", "allowed_in": "neither Raman nor infrared", "gruneisen_parameter": 2.5, "slope_cm-1_per_GPa": 2.8, "kinetic_energy_and_motion": "Al 96%"}, {"frequency_cm-1": 115, "symmetry": "T2g", "allowed_in": "Raman", "gruneisen_parameter": 1.9, "slope_cm-1_per_GPa": 2.3, "kinetic_energy_and_motion": "La 92%"}, {"frequency_cm-1": 117, "symmetry": "T1u", "allowed_in": "infrared", "gruneisen_parameter": 2.5, "slope_cm-1_per_GPa": 3.0, "kinetic_energy_and_motion": "La 55%, Al 35%"}, {"frequency_cm-1": 124, "symmetry": "T1g", "allowed_in": "neither Raman nor infrared", "gruneisen_parameter": 1.4, "slope_cm-1_per_GPa": 1.8, "kinetic_energy_and_motion": "Al 100%"}, {"frequency_cm-1": 161, "symmetry": "Eg", "allowed_in": "Raman", "gruneisen_parameter": 1.6, "slope_cm-1_per_GPa": 2.6, "kinetic_energy_and_motion": "Al 100%"}, {"frequency_cm-1": 163, "symmetry": "Eu", "allowed_in": "neither Raman nor infrared", "gruneisen_parameter": 1.4, "slope_cm-1_per_GPa": 2.4, "kinetic_energy_and_motion": "Al 96%"}, {"frequency_cm-1": 167, "symmetry": "T2u", "allowed_in": "neither Raman nor infrared", "gruneisen_parameter": 1.4, "slope_cm-1_per_GPa": 2.3, "kinetic_energy_and_motion": "Al 94%"}, {"frequency_cm-1": 174, "symmetry": "T2g", "allowed_in": "Raman", "gruneisen_parameter": 1.45, "slope_cm-1_per_GPa": 2.6, "kinetic_energy_and_motion": "Al 97%"}, {"frequency_cm-1": 175, "symmetry": "T1g", "allowed_in": "neither Raman nor infrared", "gruneisen_parameter": 1.33, "slope_cm-1_per_GPa": 2.4, "kinetic_energy_and_motion": "Al 100%"}, {"frequency_cm-1": 179, "symmetry": "T1u", "allowed_in": "infrared", "gruneisen_parameter": 1.91, "slope_cm-1_per_GPa": 3.5, "kinetic_energy_and_motion": "Al 96%"}, {"frequency_cm-1": 182, "symmetry": "T1g", "allowed_in": "neither Raman nor infrared", "gruneisen_parameter": 1.49, "slope_cm-1_per_GPa": 2.8, "kinetic_energy_and_motion": "Al 100%"}, {"frequency_cm-1": 193, "symmetry": "A1u", "allowed_in": "neither Raman nor infrared", "gruneisen_parameter": 1.74, "slope_cm-1_per_GPa": 3.4, "kinetic_energy_and_motion": "Al 100%"}, {"frequency_cm-1": 194, "symmetry": "Eu", "allowed_in": "neither Raman nor infrared", "gruneisen_parameter": 1.79, "slope_cm-1_per_GPa": 3.5, "kinetic_energy_and_motion": "Al 85%"}, {"frequency_cm-1": 199, "symmetry": "T2g", "allowed_in": "Raman", "gruneisen_parameter": 1.6, "slope_cm-1_per_GPa": 3.2, "kinetic_energy_and_motion": "Al 98%"}, {"frequency_cm-1": 201, "symmetry": "T2u", "allowed_in": "neither Raman nor infrared", "gruneisen_parameter": 1.6, "slope_cm-1_per_GPa": 3.3, "kinetic_energy_and_motion": "Al 97%"}, {"frequency_cm-1": 209, "symmetry": "Eg", "allowed_in": "Raman", "gruneisen_parameter": 1.67, "slope_cm-1_per_GPa": 3.6, "kinetic_energy_and_motion": "Al 100%"}, {"frequency_cm-1": 214, "symmetry": "T1u", "allowed_in": "infrared", "gruneisen_parameter": 1.82, "slope_cm-1_per_GPa": 4.0, "kinetic_energy_and_motion": "Al 92%"}, {"frequency_cm-1": 228, "symmetry": "T2g", "allowed_in": "Raman", "gruneisen_parameter": 1.88, "slope_cm-1_per_GPa": 4.4, "kinetic_energy_and_motion": "Al 98%"}, {"frequency_cm-1": 234, "symmetry": "T2u", "allowed_in": "neither Raman nor infrared", "gruneisen_parameter": 1.47, "slope_cm-1_per_GPa": 3.5, "kinetic_energy_and_motion": "V 66%, Al 34%"}, {"frequency_cm-1": 241, "symmetry": "T1u", "allowed_in": "infrared", "gruneisen_parameter": 1.47, "slope_cm-1_per_GPa": 3.6, "kinetic_energy_and_motion": "Al 93%"}, {"frequency_cm-1": 245, "symmetry": "T1g", "allowed_in": "neither Raman nor infrared", "gruneisen_parameter": 1.66, "slope_cm-1_per_GPa": 4.2, "kinetic_energy_and_motion": "Al 100%"}, {"frequency_cm-1": 247, "symmetry": "A2u", "allowed_in": "neither Raman nor infrared", "gruneisen_parameter": 1.44, "slope_cm-1_per_GPa": 3.6, "kinetic_energy_and_motion": "Al 100%"}, {"frequency_cm-1": 248, "symmetry": "Eu", "allowed_in": "neither Raman nor infrared", "gruneisen_parameter": 1.64, "slope_cm-1_per_GPa": 4.2, "kinetic_energy_and_motion": "V 62%, Al 38%"}, {"frequency_cm-1": 258, "symmetry": "T1u", "allowed_in": "infrared", "gruneisen_parameter": 1.61, "slope_cm-1_per_GPa": 4.2, "kinetic_energy_and_motion": "Al 60%, V 37%"}, {"frequency_cm-1": 259, "symmetry": "T2g", "allowed_in": "Raman", "gruneisen_parameter": 1.65, "slope_cm-1_per_GPa": 4.4, "kinetic_energy_and_motion": "Al 98%"}, {"frequency_cm-1": 260, "symmetry": "T1u", "allowed_in": "infrared", "gruneisen_parameter": 1.49, "slope_cm-1_per_GPa": 3.9, "kinetic_energy_and_motion": "Al 65%, V 33%"}, {"frequency_cm-1": 261, "symmetry": "T2u", "allowed_in": "neither Raman nor infrared", "gruneisen_parameter": 1.5, "slope_cm-1_per_GPa": 4.0, "kinetic_energy_and_motion": "Al 99%"}, {"frequency_cm-1": 261, "symmetry": "A2u", "allowed_in": "neither Raman nor infrared", "gruneisen_parameter": 1.92, "slope_cm-1_per_GPa": 5.1, "kinetic_energy_and_motion": "Al 89%"}, {"frequency_cm-1": 264, "symmetry": "T1g", "allowed_in": "neither Raman nor infrared", "gruneisen_parameter": 1.49, "slope_cm-1_per_GPa": 4.0, "kinetic_energy_and_motion": "Al 100%"}, {"frequency_cm-1": 266, "symmetry": "T1u", "allowed_in": "infrared", "gruneisen_parameter": 1.43, "slope_cm-1_per_GPa": 3.9, "kinetic_energy_and_motion": "Al 70%, V 29%"}, {"frequency_cm-1": 270, "symmetry": "A1g", "allowed_in": "Raman", "gruneisen_parameter": 1.94, "slope_cm-1_per_GPa": 5.3, "kinetic_energy_and_motion": "Al 100%"}, {"frequency_cm-1": 272, "symmetry": "A2u", "allowed_in": "neither Raman nor infrared", "gruneisen_parameter": 1.85, "slope_cm-1_per_GPa": 5.1, "kinetic_energy_and_motion": "Al 83%, V 17%"}, {"frequency_cm-1": 284, "symmetry": "T2u", "allowed_in": "neither Raman nor infrared", "gruneisen_parameter": 1.72, "slope_cm-1_per_GPa": 5.0, "kinetic_energy_and_motion": "Al 99%"}, {"frequency_cm-1": 287, "symmetry": "Eg", "allowed_in": "Raman", "gruneisen_parameter": 1.67, "slope_cm-1_per_GPa": 4.9, "kinetic_energy_and_motion": "Al 100%"}, {"frequency_cm-1": 289, "symmetry": "T1u", "allowed_in": "infrared", "gruneisen_parameter": 1.64, "slope_cm-1_per_GPa": 4.8, "kinetic_energy_and_motion": "Al 96%"}, {"frequency_cm-1": 303, "symmetry": "A2u", "allowed_in": "neither Raman nor infrared", "gruneisen_parameter": 1.61, "slope_cm-1_per_GPa": 5.0, "kinetic_energy_and_motion": "V 71%, Al 29%"}, {"frequency_cm-1": 304, "symmetry": "A1g", "allowed_in": "Raman", "gruneisen_parameter": 2.0, "slope_cm-1_per_GPa": 6.2, "kinetic_energy_and_motion": "Al 100%"}, {"frequency_cm-1": 306, "symmetry": "Eu", "allowed_in": "neither Raman nor infrared", "gruneisen_parameter": 1.8, "slope_cm-1_per_GPa": 5.6, "kinetic_energy_and_motion": "Al 92%"}, {"frequency_cm-1": 307, "symmetry": "T2g", "allowed_in": "Raman", "gruneisen_parameter": 1.61, "slope_cm-1_per_GPa": 5.0, "kinetic_energy_and_motion": "Al 100%"}, {"frequency_cm-1": 311, "symmetry": "Eu", "allowed_in": "neither Raman nor infrared", "gruneisen_parameter": 1.62, "slope_cm-1_per_GPa": 5.1, "kinetic_energy_and_motion": "Al 89%"}, {"frequency_cm-1": 312, "symmetry": "T2g", "allowed_in": "Raman", "gruneisen_parameter": 1.88, "slope_cm-1_per_GPa": 6.0, "kinetic_energy_and_motion": "Al 100%"}, {"frequency_cm-1": 329, "symmetry": "T1u", "allowed_in": "infrared", "gruneisen_parameter": 1.64, "slope_cm-1_per_GPa": 5.5, "kinetic_energy_and_motion": "Al 74%, V 25%"}, {"frequency_cm-1": 329, "symmetry": "Eg", "allowed_in": "Raman", "gruneisen_parameter": 1.81, "slope_cm-1_per_GPa": 6.1, "kinetic_energy_and_motion": "Al 100%"}, {"frequency_cm-1": 331, "symmetry": "T2g", "allowed_in": "Raman", "gruneisen_parameter": 1.66, "slope_cm-1_per_GPa": 5.6, "kinetic_energy_and_motion": "Al 100%"}, {"frequency_cm-1": 357, "symmetry": "T1u", "allowed_in": "infrared", "gruneisen_parameter": 1.77, "slope_cm-1_per_GPa": 6.4, "kinetic_energy_and_motion": "Al 97%"}, {"frequency_cm-1": 360, "symmetry": "T1g", "allowed_in": "neither Raman nor infrared", "gruneisen_parameter": 1.4, "slope_cm-1_per_GPa": 5.1, "kinetic_energy_and_motion": "Al 100%"}, {"frequency_cm-1": 369, "symmetry": "A1g", "allowed_in": "Raman", "gruneisen_parameter": 1.84, "slope_cm-1_per_GPa": 6.9, "kinetic_energy_and_motion": "Al 100%"}, {"frequency_cm-1": 378, "symmetry": "A2u", "allowed_in": "neither Raman nor infrared", "gruneisen_parameter": 1.75, "slope_cm-1_per_GPa": 6.8, "kinetic_energy_and_motion": "Al 100%"}, {"frequency_cm-1": 391, "symmetry": "T2u", "allowed_in": "neither Raman nor infrared", "gruneisen_parameter": 1.5, "slope_cm-1_per_GPa": 6.0, "kinetic_energy_and_motion": "Al 82%, V 18%"}, {"frequency_cm-1": 406, "symmetry": "T2g", "allowed_in": "Raman", "gruneisen_parameter": 1.47, "slope_cm-1_per_GPa": 6.1, "kinetic_energy_and_motion": "Al 100%"}, {"frequency_cm-1": 432, "symmetry": "T1u", "allowed_in": "infrared", "gruneisen_parameter": 1.55, "slope_cm-1_per_GPa": 6.8, "kinetic_energy_and_motion": "Al 71%, V 29%"}], "bulk_modulus_GPa": 98}, "ground_state": {"method": "r²SCAN", "program": "dft", "energy_above_hull_meV_per_atom": 0, "magnetic_order": "none"}, "notes_on_the_results": {"notes": ["If it's really a metal, free electrons largely hide the infrared lines.", "A separate calculation of its harmonic spectrum, by frozen waves, found no imaginary mode at its own wavevectors."]}, "run_times": {"this_property": ["r²SCAN relaxation in a fixed cell, 3 runs (46 atoms, 5×5×5 k-mesh, 3 steps): 24 to 31 s each on 16 vCPUs (AMD EPYC), summing to 80 s.", "r²SCAN DFPT Γ-point phonons with their ground state, 3 runs (46 atoms, 5×5×5 k-mesh): 59 to 65 min each on 16 vCPUs (AMD EPYC), summing to 3.1 h.", "Together these used 50 vCPU-hours."]}}